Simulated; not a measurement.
{"formula": "Li2FeCl4", "space_group": "Imma", "property": "magnetic ordering temperature, exchange couplings and magnons", "method": {"name": "r²SCAN+U (U = 2.5 eV on Fe) fit to collinear orders' energies, with a classical Monte Carlo", "program": "The DFT code and UppASD 6.0.2", "known_error": "On oxides and fluorides with a U it was mostly too low, and came within a quarter of the measured ordering temperature for 7 of 9 in our first test but only 1 of 11 in a second, where it gave 0.1 to 2 times the measured one, and it was far too high for a ferromagnetic iodide."}, "notes": ["The couplings are from the energies of collinear orders, with the relaxed crystal held. 14 runs were made, in cells of up to 28 atoms. The k-meshes have 18 to 45 points.", "The magnons are from linear spin-wave theory without anisotropy.", "The Curie–Weiss temperature is much rougher than an ordering temperature, and can have the wrong sign where couplings compete.", "A coupling's neighbours are the number of such pairs that an atom of its first site has, on average.", "With the same couplings, quantum spins S would have mean-field and Curie–Weiss temperatures (S + 1)/S times as large as these classical ones.", "With a U the couplings and magnons may still be too strong. Classical spins order too low, which can hide that in the temperature.", "The remaining notes are on the crystal's structure and ground state.", "In our tests on five chlorides and bromides, the gap in r²SCAN with a U was up to 1.5 eV too narrow.", "r²SCAN+U can choose the wrong magnetic order, or give one to a crystal that really has none."], "structure": {"cell": {"a": 7.353, "b": 7.448, "c": 10.241}, "sites": [["Li", "4c", 0.25, 0.25, 0.25], ["Li", "4e", 0, 0.25, 0.6358], ["Fe", "4a", 0, 0, 0], ["Cl", "8h", 0, 0.0142, 0.2373], ["Cl", "8i", 0.2346, 0.25, 0.0004]], "relaxed_in": "r²SCAN+U (U = 2.5 eV on Fe)", "starting_structure": "a calculated one from the Materials Project"}, "values": {"neel_temperature_K": 8.8, "mean_field_temperature_K": 15, "curie_weiss_temperature_K": 5.7, "model_keeps_the_order": true, "magnon_bandwidth_meV": 3.7, "fastest_magnon_speed_km_per_s": 0.57, "slowest_magnon_speed_km_per_s": 0.27, "mean_spins_with_what_they_induce_μB": {"Fe": 4.0}, "chief_couplings": [{"pair": "Fe–Fe", "distance_Å": 3.72, "neighbours": 2, "spins": "parallel", "J_meV": 1.55}, {"pair": "Fe–Fe", "distance_Å": 6.3, "neighbours": 4, "spins": "opposed", "J_meV": 0.02}, {"pair": "Fe–Fe", "distance_Å": 7.32, "neighbours": 4, "spins": "opposed", "J_meV": -0.19}, {"pair": "Fe–Fe", "distance_Å": 7.32, "neighbours": 4, "spins": "opposed", "J_meV": -0.14}, {"pair": "Fe–Fe", "distance_Å": 7.35, "neighbours": 2, "spins": "parallel", "J_meV": -0.06}, {"pair": "Fe–Fe", "distance_Å": 7.45, "neighbours": 2, "spins": "parallel", "J_meV": -0.14}]}, "ground_state": {"method": "r²SCAN+U", "program": "dft", "energy_above_hull_meV_per_atom": 0, "magnetic_order": "antiferromagnetic"}, "notes_on_the_results": {"notes": ["They are fitted to E = −Σ J e·e over pairs of unit vectors, so a positive J favours parallel spins. There are 6 couplings, out to 7.4 Å, which take in those of longer bonds. The fit misses the energies by 0.02 meV per spin, where those energies span 4.4 meV per spin.", "All of one atom's couplings add up to: Fe +3.95 meV. In such a sum each counts as positive where it favours this order. In the model, parallel spins lie 1.2 meV per spin above this order, with the structure held.", "In the model this order is stable against every small turn, so no spiral, canting or other order lies lower."]}, "run_times": {"this_property": ["r²SCAN+U single point, 12 runs (28 atoms, spin-polarised): from 8 s (24 k-points) to 30 s (18 k-points) on 16 vCPUs, summing to 3.6 min.", "r²SCAN+U single point, 2 runs (14 atoms, 45 k-points, spin-polarised): 16 to 36 s each on 4 vCPUs (Intel Xeon).", "UppASD, classical Heisenberg Monte Carlo temperature scan with the model's ground state and spin waves (4 spins and 36 couplings per cell, supercells of some thousands of spins): 23 s on 16 vCPUs (AMD EPYC).", "Together these used 67 vCPU-minutes."]}}